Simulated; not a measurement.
{"material": "Mg₅Ga₂ on diamond(001)", "family": "contacts to diamond", "design": {"semiconductor": "diamond", "face": "(001)", "contact": "Mg5Ga2", "termination": null}, "name": "Mg₅Ga₂ on diamond(001)", "semiconductor": "diamond", "semiconductor_face": "(001)", "contact": "Mg5Ga2", "contact_structure": "relaxed from COD 1522852", "contact_space_group": "Ibam", "spin": "none, so any magnetic order is left out", "terminating_element": null, "segregated_element": null, "method": "Periodic cells of alternating semiconductor and contact, each with two interfaces and its own orientation of the contact, which takes the strain. The learned potential PET-MAD chose each cell's endings and arrangement. Our DFT code then relaxed all but the semiconductor's middle in r²SCAN (PAW, 480 eV). A barrier joins r²SCAN's Fermi level to the bulk's HSE06 band edges through the electrostatic potential in that middle, with spin–orbit coupling in the valence edge. It and the interface energy are means of the cell's two interfaces. The interface energy is against the bulk semiconductor and the strained contact, whose strain energy is the learned potential's, at the chemical potentials given, which are in the middle of any range that is left free, and against the pure element for any added atoms. That with no reservoir has each cell at the potentials that favour it least, of those that the two crystals allow. A relaxation has settled once its forces are under 0.12 eV/Å and the next step promises under 0.03 eV, or once they are under 0.35 eV/Å and two steps have gained under 0.03 eV.", "check_against_measurements": {"summary": "This method failed its comparison with measurements on such contacts. Against published hole barriers of 38 contacts on bare or terminated diamond, it was 0.62 eV off (root mean square), and 0.31 eV too high on average. The difference between two contacts or terminations was 0.66 eV off, which ties with the 0.67 eV of predicting none. Compounds and interface energies are unchecked. That comparison came before terminated faces were made to keep their order, and a rerun of most of those cases was no better. The calculated gap is 5.30 eV, against a measured 5.47 (as quoted by Baumann and Nemanich, Journal of Applied Physics 83, 2072, 1998). So these values are this method's, and aren't known to be a real contact's.", "properties": {}}, "notes": ["with one cell, the barrier is that of the arrangement found, and another search could give a different one", "every interface is clean and at 0 K; the search lets the outer 3 to 4 Å of each crystal mix, which for a reactive metal can take up most or all of the contact, as that may be only 11 Å thick", "the search is short and can miss the lowest arrangement, and the barriers have no image lowering or band bending", "the k-mesh is shifted to leave out the zone's centre, so states at a band's very edge aren't sampled; a negative barrier means that the Fermi level lies in the band, and its size is rough", "VASP supplied the band edges' small steps from the k-mesh to the true extrema, and the spin–orbit shift"], "electron_barrier_eV": 4.33, "hole_barrier_eV": 0.96, "hse06_band_gap_eV": 5.3, "interface_energy_J_per_m2": 4.12, "interface_energy_with_no_reservoir_J_per_m2": 4.14, "values_are": "means over the cells", "cells_without_a_result": 0, "barrier_standard_error_eV": 0.14, "barrier_standard_error_is": "from the 0.14 eV by which such a contact's cells usually scatter", "chemical_potentials_against_the_elements_eV": {"C": 0.0, "Mg": -0.1, "Ga": -0.25}, "cells": [{"contact_face": "(011)", "contact_strains_percent": [2.5, -4.0], "area_angstrom2": 50.7, "formula": "C144Ga10Mg24", "electron_barrier_eV": 4.33, "hole_barrier_eV": 0.96, "interface_energy_J_per_m2": 4.12, "k_mesh": [4, 4, 1], "largest_force_eV_per_angstrom": 0.249, "relaxation_settled": true, "thickest_mixed_layer_angstrom": 0.0, "contact_atoms": 34, "contact_atoms_over_3.6_angstrom_from_the_semiconductors": 20, "structure_from_the_learned_potential": {"lattice_angstrom": [[-5.035, 5.035, 0.0], [-2.518, -7.553, 0.0], [-1.355, 5.198, 29.032]], "species": ["Mg", "Ga", "Mg", "Ga", "Mg", "Ga", "Mg", "Mg", "Mg", "C", "C", "C", "C", "C", "C", "C", "C", "C", "C", "C", "C", "C", "C", "C", "C", "C", "C", "C", "C", "C", "C", "C", "C", "C", "C", "C", "C", "C", "C", "C", "C", "C", "C", "C", "C", "C", "C", "C", "C", "C", "C", "C", "C", "C", "C", "C", "C", "C", "C", "C", "C", "C", "C", "C", "C", "C", "C", "C", "C", "C", "C", "C", "C", "C", "C", "C", "C", "C", "C", "C", "C", "C", "C", "C", "C", "C", "C", "C", "C", "C", "C", "C", "C", "C", "C", "C", "C", "C", "C", "C", "C", "C", "C", "C", "C", "C", "C", "C", "C", "C", "C", "C", "C", "C", "C", "C", "C", "C", "C", "C", "C", "C", "C", "C", "C", "C", "C", "C", "C", "C", "C", "C", "C", "C", "C", "C", "C", "C", "C", "C", "C", "C", "C", "C", "C", "C", "C", "C", "C", "C", "C", "C", "C", "Mg", "Mg", "Mg", "Ga", "Mg", "Ga", "Mg", "Ga", "Mg", "Mg", "Mg", "Mg", "Ga", "Mg", "Ga", "Mg", "Mg", "Mg", "Mg", "Ga", "Mg", "Ga", "Mg", "Mg", "Mg"], "cartesian_positions_angstrom": [[-4.143, -3.161, -11.976], [-6.367, -1.569, -11.821], [-1.321, -3.734, -10.34], [-3.553, 1.233, -10.125], [-2.599, -6.293, -9.484], [-4.026, -4.029, -9.43], [-4.591, 3.52, -9.258], [-5.041, -1.092, -9.244], [-2.355, -1.119, -9.238], [-3.793, -2.511, -8.089], [-6.31, -2.46, -8.072], [-1.264, -2.901, -8.008], [-6.32, 0.427, -8.007], [-1.244, 0.366, -7.92], [-3.763, 0.464, -7.92], [-3.775, -5.433, -7.91], [-3.753, 2.024, -7.914], [-5.062, -2.501, -7.239], [-2.553, -2.578, -7.195], [-7.502, -2.464, -7.163], [-5.049, 0.103, -7.147], [-5.046, 2.429, -7.144], [-2.514, -5.036, -7.132], [-2.509, 0.079, -7.104], [-2.516, 2.404, -7.107], [-2.514, -1.257, -6.288], [-5.055, -3.806, -6.282], [-5.038, 3.765, -6.289], [-5.03, -1.224, -6.285], [-2.574, -3.796, -6.213], [-2.443, -6.281, -6.204], [-5.058, 1.265, -6.146], [-2.503, 1.254, -6.112], [-1.262, -1.268, -5.376], [-6.303, -3.79, -5.378], [-3.771, -1.259, -5.377], [-3.802, -3.783, -5.349], [-6.265, -1.252, -5.341], [-1.288, -3.777, -5.311], [-3.747, -6.284, -5.301], [-3.776, 1.256, -5.287], [-3.786, -2.524, -4.473], [-6.286, -2.52, -4.468], [-1.269, -2.508, -4.453], [-1.254, -0.011, -4.457], [-3.779, 2.518, -4.438], [-3.772, -0.008, -4.438], [-6.29, -0.004, -4.435], [-3.774, -5.026, -4.434], [-2.518, -5.036, -3.561], [-2.518, -2.518, -3.561], [-2.518, 0.0, -3.561], [-5.036, -2.518, -3.561], [-5.036, 0.0, -3.561], [-5.036, 2.518, -3.561], [-2.518, -7.553, -3.561], [-5.036, -5.036, -3.561], [-2.518, -3.777, -2.67], [-2.518, -1.259, -2.67], [-2.518, 1.259, -2.67], [-5.036, -1.259, -2.67], [-5.036, 1.259, -2.67], [-5.036, 3.777, -2.67], [-2.518, -6.294, -2.67], [-5.036, -3.777, -2.67], [-6.294, -1.259, -1.78], [-6.294, 1.259, -1.78], [-1.259, -1.259, -1.78], [-3.777, -3.777, -1.78], [-3.777, -1.259, -1.78], [-3.777, 1.259, -1.78], [-6.294, -3.777, -1.78], [-1.259, 1.259, -1.78], [-6.294, 0.0, -0.89], [-1.259, -2.518, -0.89], [-1.259, 0.0, -0.89], [-3.777, -2.518, -0.89], [-3.777, 0.0, -0.89], [-3.777, 2.518, -0.89], [-6.294, -2.518, -0.89], [-3.777, -5.036, -0.89], [-5.036, -2.518, 0.0], [-5.036, 0.0, 0.0], [-5.036, 2.518, 0.0], [-2.518, -5.036, 0.0], [-2.518, -2.518, 0.0], [-2.518, 0.0, 0.0], [-5.036, -5.036, 0.0], [-2.518, -7.553, 0.0], [-5.036, -1.259, 0.89], [-5.036, 1.259, 0.89], [-5.036, 3.777, 0.89], [-2.518, -3.777, 0.89], [-2.518, -1.259, 0.89], [-2.518, 1.259, 0.89], [-5.036, -3.777, 0.89], [-2.518, -6.294, 0.89], [-3.777, -3.777, 1.78], [-3.777, -1.259, 1.78], [-3.777, 1.259, 1.78], [-6.294, -1.259, 1.78], [-6.294, 1.259, 1.78], [-1.259, -1.259, 1.78], [-1.259, 1.259, 1.78], [-6.294, -3.777, 1.78], [-3.777, -2.518, 2.67], [-3.777, 0.0, 2.67], [-3.777, 2.518, 2.67], [-6.294, 0.0, 2.67], [-1.259, -2.518, 2.67], [-1.259, 0.0, 2.67], [-3.777, -5.036, 2.67], [-6.294, -2.518, 2.67], [-2.518, -5.036, 3.561], [-2.518, -2.518, 3.561], [-2.518, 0.0, 3.561], [-5.036, -2.518, 3.561], [-5.036, 0.0, 3.561], [-5.036, 2.518, 3.561], [-2.518, -7.553, 3.561], [-5.036, -5.036, 3.561], [-2.515, -6.292, 4.394], [-2.544, 1.25, 4.411], [-5.015, -1.256, 4.429], [-5.065, 1.253, 4.444], [-2.494, -1.26, 4.461], [-5.039, -3.77, 4.473], [-5.029, 3.784, 4.485], [-2.528, -3.781, 4.478], [-1.273, 1.27, 5.234], [-6.278, -1.266, 5.262], [-3.851, 1.236, 5.31], [-3.725, -1.248, 5.324], [-6.284, -3.776, 5.396], [-1.232, -1.23, 5.392], [-6.304, 1.235, 5.386], [-3.794, -3.773, 5.398], [-1.265, 0.114, 6.214], [-3.81, -5.12, 6.212], [-3.782, 0.001, 6.234], [-6.285, -2.43, 6.256], [-6.293, -0.094, 6.244], [-3.805, 2.452, 6.266], [-3.748, -2.459, 6.31], [-1.236, -2.529, 6.344], [-2.552, -7.056, 7.024], [-2.522, 0.39, 7.026], [-2.548, -5.488, 7.027], [-2.528, 2.141, 7.044], [-5.032, -2.127, 7.128], [-5.024, -0.407, 7.114], [-5.005, 2.455, 7.166], [-2.503, -2.523, 7.2], [-3.955, -3.893, 8.334], [-6.272, 1.122, 8.357], [-4.306, 4.022, 8.442], [-2.31, -1.012, 8.535], [-3.649, 1.28, 8.628], [-2.752, -6.21, 9.253], [-4.978, -1.273, 9.442], [-4.936, 1.772, 10.919], [-2.114, -1.679, 11.105], [-6.92, -2.943, 11.291], [-2.244, 1.796, 11.236], [-2.009, -4.701, 11.84], [-4.29, -3.055, 12.026], [-4.214, -0.253, 12.65], [-1.382, -0.046, 13.328], [-4.851, 2.622, 13.657], [-6.083, -2.203, 14.047], [-4.034, -4.987, 14.122], [-2.755, -2.261, 14.493], [-6.228, 0.413, 14.818], [-3.4, 0.614, 15.482], [-5.83, -4.144, 16.144], [-0.571, 0.013, 16.302], [-5.389, -1.401, 16.929], [-3.198, -4.26, 16.897]]}, "structure_relaxed_in_r2scan": {"lattice_angstrom": [[-5.035, 5.035, 0.0], [-2.518, -7.553, 0.0], [-1.381, 6.162, 29.25]], "species": ["Mg", "Ga", "Mg", "Ga", "Mg", "Ga", "Mg", "Mg", "Mg", "C", "C", "C", "C", "C", "C", "C", "C", "C", "C", "C", "C", "C", "C", "C", "C", "C", "C", "C", "C", "C", "C", "C", "C", "C", "C", "C", "C", "C", "C", "C", "C", "C", "C", "C", "C", "C", "C", "C", "C", "C", "C", "C", "C", "C", "C", "C", "C", "C", "C", "C", "C", "C", "C", "C", "C", "C", "C", "C", "C", "C", "C", "C", "C", "C", "C", "C", "C", "C", "C", "C", "C", "C", "C", "C", "C", "C", "C", "C", "C", "C", "C", "C", "C", "C", "C", "C", "C", "C", "C", "C", "C", "C", "C", "C", "C", "C", "C", "C", "C", "C", "C", "C", "C", "C", "C", "C", "C", "C", "C", "C", "C", "C", "C", "C", "C", "C", "C", "C", "C", "C", "C", "C", "C", "C", "C", "C", "C", "C", "C", "C", "C", "C", "C", "C", "C", "C", "C", "C", "C", "C", "C", "C", "C", "Mg", "Mg", "Mg", "Ga", "Mg", "Ga", "Mg", "Ga", "Mg", "Mg", "Mg", "Mg", "Ga", "Mg", "Ga", "Mg", "Mg", "Mg", "Mg", "Ga", "Mg", "Ga", "Mg", "Mg", "Mg"], "cartesian_positions_angstrom": [[-4.216, -3.979, -12.014], [-6.421, -2.299, -11.796], [-1.311, -3.77, -10.3], [-3.52, 1.071, -10.088], [-2.838, -6.375, -9.704], [-3.903, -4.055, -9.378], [-4.315, 3.58, -9.555], [-5.094, -1.199, -9.284], [-2.281, -1.177, -9.094], [-3.795, -2.516, -8.092], [-6.331, -2.508, -8.033], [-1.263, -2.943, -7.999], [-6.312, 0.41, -7.983], [-1.239, 0.405, -7.916], [-3.759, 0.49, -7.94], [-3.764, -5.454, -7.901], [-3.756, 2.065, -7.903], [-5.058, -2.511, -7.218], [-2.551, -2.585, -7.186], [-7.524, -2.464, -7.143], [-5.041, 0.102, -7.145], [-5.051, 2.438, -7.148], [-2.507, -5.042, -7.112], [-2.504, 0.098, -7.107], [-2.509, 2.423, -7.098], [-2.506, -1.257, -6.298], [-5.045, -3.803, -6.277], [-5.048, 3.763, -6.29], [-5.03, -1.231, -6.286], [-2.578, -3.793, -6.214], [-2.447, -6.279, -6.193], [-5.051, 1.267, -6.15], [-2.508, 1.261, -6.119], [-1.259, -1.264, -5.378], [-6.3, -3.787, -5.38], [-3.772, -1.248, -5.386], [-3.802, -3.78, -5.34], [-6.265, -1.253, -5.337], [-1.286, -3.779, -5.317], [-3.748, -6.288, -5.302], [-3.779, 1.258, -5.288], [-3.786, -2.51, -4.469], [-6.284, -2.521, -4.463], [-1.269, -2.514, -4.454], [-1.247, -0.005, -4.452], [-3.782, 2.522, -4.442], [-3.777, -0.005, -4.442], [-6.292, -0.002, -4.439], [-3.776, -5.033, -4.435], [-2.518, -5.036, -3.561], [-2.518, -2.518, -3.561], [-2.518, 0.0, -3.561], [-5.036, -2.518, -3.561], [-5.036, 0.0, -3.561], [-5.036, 2.518, -3.561], [-2.518, -7.553, -3.561], [-5.036, -5.036, -3.561], [-2.518, -3.777, -2.67], [-2.518, -1.259, -2.67], [-2.518, 1.259, -2.67], [-5.036, -1.259, -2.67], [-5.036, 1.259, -2.67], [-5.036, 3.777, -2.67], [-2.518, -6.294, -2.67], [-5.036, -3.777, -2.67], [-6.294, -1.259, -1.78], [-6.294, 1.259, -1.78], [-1.259, -1.259, -1.78], [-3.777, -3.777, -1.78], [-3.777, -1.259, -1.78], [-3.777, 1.259, -1.78], [-6.294, -3.777, -1.78], [-1.259, 1.259, -1.78], [-6.294, 0.0, -0.89], [-1.259, -2.518, -0.89], [-1.259, 0.0, -0.89], [-3.777, -2.518, -0.89], [-3.777, 0.0, -0.89], [-3.777, 2.518, -0.89], [-6.294, -2.518, -0.89], [-3.777, -5.036, -0.89], [-5.036, -2.518, 0.0], [-5.036, 0.0, 0.0], [-5.036, 2.518, 0.0], [-2.518, -5.036, 0.0], [-2.518, -2.518, 0.0], [-2.518, 0.0, 0.0], [-5.036, -5.036, 0.0], [-2.518, -7.553, 0.0], [-5.036, -1.259, 0.89], [-5.036, 1.259, 0.89], [-5.036, 3.777, 0.89], [-2.518, -3.777, 0.89], [-2.518, -1.259, 0.89], [-2.518, 1.259, 0.89], [-5.036, -3.777, 0.89], [-2.518, -6.294, 0.89], [-3.777, -3.777, 1.78], [-3.777, -1.259, 1.78], [-3.777, 1.259, 1.78], [-6.294, -1.259, 1.78], [-6.294, 1.259, 1.78], [-1.259, -1.259, 1.78], [-1.259, 1.259, 1.78], [-6.294, -3.777, 1.78], [-3.777, -2.518, 2.67], [-3.777, 0.0, 2.67], [-3.777, 2.518, 2.67], [-6.294, 0.0, 2.67], [-1.259, -2.518, 2.67], [-1.259, 0.0, 2.67], [-3.777, -5.036, 2.67], [-6.294, -2.518, 2.67], [-2.518, -5.036, 3.561], [-2.518, -2.518, 3.561], [-2.518, 0.0, 3.561], [-5.036, -2.518, 3.561], [-5.036, 0.0, 3.561], [-5.036, 2.518, 3.561], [-2.518, -7.553, 3.561], [-5.036, -5.036, 3.561], [-2.516, -6.292, 4.402], [-2.544, 1.256, 4.418], [-5.013, -1.256, 4.434], [-5.064, 1.253, 4.447], [-2.492, -1.256, 4.458], [-5.035, -3.77, 4.484], [-5.027, 3.784, 4.488], [-2.524, -3.781, 4.491], [-1.269, 1.262, 5.232], [-6.283, -1.263, 5.266], [-3.846, 1.244, 5.306], [-3.72, -1.247, 5.327], [-6.28, -3.765, 5.401], [-1.243, -1.237, 5.39], [-6.3, 1.236, 5.394], [-3.787, -3.778, 5.408], [-1.267, 0.1, 6.209], [-3.797, -5.129, 6.219], [-3.784, 0.004, 6.225], [-6.282, -2.434, 6.257], [-6.29, -0.097, 6.253], [-3.802, 2.465, 6.251], [-3.749, -2.454, 6.297], [-1.242, -2.525, 6.329], [-2.543, -7.085, 7.02], [-2.526, 0.41, 7.016], [-2.538, -5.513, 7.045], [-2.537, 2.125, 7.03], [-5.033, -2.097, 7.111], [-5.018, -0.417, 7.097], [-5.004, 2.488, 7.145], [-2.508, -2.521, 7.2], [-4.006, -3.865, 8.247], [-6.265, 1.169, 8.362], [-4.423, 3.991, 8.564], [-2.359, -0.984, 8.506], [-3.565, 1.312, 8.707], [-2.775, -6.16, 9.213], [-4.998, -1.258, 9.453], [-4.939, 1.923, 10.894], [-2.095, -1.439, 11.105], [-6.91, -2.739, 11.395], [-2.189, 2.018, 11.249], [-1.986, -4.481, 12.05], [-4.242, -2.855, 12.049], [-4.185, -0.05, 12.743], [-1.386, 0.18, 13.381], [-4.905, 2.781, 13.696], [-6.013, -2.044, 14.118], [-4.181, -4.791, 14.18], [-2.789, -2.06, 14.613], [-6.318, 0.536, 14.939], [-3.539, 0.764, 15.593], [-5.983, -3.994, 16.195], [-0.692, 0.153, 16.203], [-5.532, -1.35, 17.089], [-3.316, -4.041, 16.903]]}}], "run_times": ["structure search with the learned potential PET-MAD (178 atoms): 1,478 s on 16 vCPUs (AMD EPYC).", "r²SCAN relaxation in our DFT code (178 atoms): 197 s on 16 vCPUs (Intel Xeon).", "r²SCAN single point in our DFT code (178 atoms): 349 s on 16 vCPUs (Intel Xeon)."]}